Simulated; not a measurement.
{"formula": "La2Be2SiO7", "space_group": "P-42_1m", "property": "relaxed structure and formation energy", "method": {"name": "r²SCAN", "program": "dft", "known_error": "On oxides and halides in our tests, it missed measured formation enthalpies by 0.07 eV per atom and volumes by 1% on average. Its competing phases and elements may have used any of our builds. Put on one zero, their energies agreed within 0.13 meV per atom in nine of ten, but about one magnetic run in fifty ended in another state."}, "notes": ["A learned potential took the relaxation's first steps, and DFT finished it. No distortion of lower symmetry was looked for, except any that an order of spins or orbitals brings, so the crystal may be unstable against one.", "The hull is built from a list of measured and predicted phases of these elements, in the same method. Most of those were relaxed by a learned potential and then loosely by DFT, which in a few left the potential's cell as it was.", "A label such as O1 counts that element's sites, in the structure's order.", "The formation energy is relative to double hcp La, hcp Be, diamond Si and O₂ molecules.", "Our list of phases has no other structure of this formula, so none was compared.", "The gap in r²SCAN is typically 20 to 30% too narrow, by our tests."], "structure": {"cell": {"a": 7.569, "c": 4.941}, "sites": [["La", "4e", 0.162, 0.662, 0.4965], ["Be", "4e", 0.3658, 0.8658, 0.0333], ["Si", "2a", 0, 0, 0], ["O", "2c", 0, 0.5, 0.8367], ["O", "4e", 0.359, 0.859, 0.7137], ["O", "8f", 0.0754, 0.1645, 0.8164]], "relaxed_in": "r²SCAN", "before_relaxation": {"source": "a guess, made by putting other elements into another crystal's structure, and relaxing or resizing it with learned potentials", "space_group": "P-42_1m", "cell": {"a": 7.562, "c": 4.945}, "sites": [["La", "4e", 0.1625, 0.6625, 0.4982], ["Be", "4e", 0.3658, 0.8658, 0.0323], ["Si", "2a", 0, 0, 0], ["O", "2c", 0, 0.5, 0.8377], ["O", "4e", 0.3596, 0.8596, 0.7129], ["O", "8f", 0.0759, 0.1648, 0.8172]]}}, "values": {"formation_energy_eV_per_atom": -3.395, "energy_above_hull_meV_per_atom": 0, "cohesive_energy_eV_per_atom": 6.73, "band_gap_eV": 5.33, "gap_is_direct": false, "least_direct_gap_eV": 5.45, "density_g_per_cm3": 5.11, "volume_Å3_per_atom": 11.79, "magnetic_order": "none", "dimensions_of_bonding": 3, "is_polar": false, "nearest_neighbours_Å": {"Be–O": 1.57, "Si–O": 1.64, "La–O": 2.37}, "neighbours": {"La": "8 O at 2.37 to 2.73 Å", "Be": "4 O (1 at 1.57, 1 at 1.58 and 2 at 1.75 Å) [BeO₄ tetrahedron, uneven bonds, angles 103 to 117°]", "Si": "4 O at 1.64 Å [SiO₄ tetrahedron]", "O1": "2 Be at 1.57 Å (132° apart) and 2 La at 2.42 Å", "O2": "1 Be at 1.58 Å and 3 La (1 at 2.37 and 2 at 2.52 Å)", "O3": "1 Si at 1.64 Å, 1 Be at 1.75 Å and 2 La at 2.52 and 2.73 Å"}, "shortest_distances_of_other_pairs_Å": {"Be–Be": 2.87, "Be–Si": 2.95, "La–Be": 3.16, "La–La": 3.47, "La–Si": 3.75}, "lowest_mixture_of_other_formulas": [{"formula": "La2SiO5", "space_group": "P2_1/c", "share_of_atoms": 0.667, "formation_energy_eV_per_atom": -3.604, "structure_is_from": "the Materials Project"}, {"formula": "BeO", "space_group": "P6_3mc", "share_of_atoms": 0.333, "formation_energy_eV_per_atom": -2.978, "structure_is_from": "the Materials Project"}], "energy_above_that_mixture_meV_per_atom": 0}, "notes_on_the_results": {"notes": ["Through its 8 O, La shares a face with 1 La, edges with 4 La and 3 Be, and corners with 3 Be and 4 Si. Through its 4 O, Be shares edges with 3 La, and corners with 3 La, 1 Be (Be–O–Be 132°) and 2 Si. Through its 4 O, Si shares corners with 8 La and 4 Be.", "The relaxed crystal is itself among the listed phases, one built by analogy with a form of Nd₂Be₂SiO₇.", "No moments survive from a start with parallel spins.", "The band gap is indirect, from Γ to M. The least direct gap lies at Γ."]}, "run_times": {"relaxation_and_ground_state": ["The learned potential PET-MAD, first guess at the structure, which DFT may not use (24 atoms): 14 s on 4 vCPUs (Intel Xeon).", "r²SCAN single point, 2 runs (24 atoms): 28 s (45 k-points, spin-polarised) and 35 s (128 k-points) on 4 vCPUs (Intel Xeon).", "r²SCAN relaxation (24 atoms, 45 k-points, 5 steps): 14 s on 16 vCPUs (Intel Xeon).", "r²SCAN single point with band energies (24 atoms, 45 k-points, bands at 43 k-points): 15 s on 16 vCPUs (Intel Xeon).", "r²SCAN single point with band energies (24 atoms, 45 k-points, bands at 6 k-points): 14 s on 4 vCPUs (Intel Xeon).", "Together these used 14 vCPU-minutes."]}}